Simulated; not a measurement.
{"formula": "Ca3Ir2Ge4", "space_group": "C2/m", "property": "orbital make-up of the electronic states", "method": {"name": "r²SCAN, with Löwdin's projections of the states", "program": "our DFT code", "known_error": "In our tests on 61 crystals, our DFT code and VASP agreed within 0.05 eV on a centre and 1 point on a share nine times in ten, but another choice of orbitals often changes a share by 10 to 60% of itself, and typically moves a centre by 0.1 eV, or by 0.3 for an early metal's d and 0.7 for a metal's p."}, "notes": ["Our DFT code projects the states on free atoms' orbitals, made orthogonal by Löwdin's method, and our own script averages over energy, so counts and shares are approximate.", "A shell's centre is the mean energy of the middle 80% of its filled states, over all its element's atoms, and its marks are the means around their 10% and 90% points. Its count includes its share of the bonds, so a formally empty shell has one too.", "Energies are from the Fermi level, and states are counted down to −12 eV, or −17 for Ge 4s and Ge 4p. A shell may have gaps between its marks, so its centre is a mean and needn't be a level. Weight in a distant band can pull a mark far out, and the centre too.", "Densities of states are of both spins, and are converged to about 5%, except beside narrow peaks and in dips. Those at the Fermi level are averaged over about 0.1 eV, so beside a steep edge they take in its tail.", "The rest of the states lies in shells that aren't named, such as most elements' outer s, or in no orbital, as between the atoms. Most metals' empty p shells aren't projected on, so their neighbours' counts and shares take in part of that weight.", "The empty d shell of Ca is projected on for the shares, and not for the counts.", "The d shell of Ca is wide enough to take in part of the neighbours' states, so its weight at the Fermi level can be too high.", "These states are calculated without spin–orbit coupling, which would split Ir 5d."], "structure": {"cell": {"a": 11.016, "b": 4.316, "c": 8.19, "beta": 107.26}, "sites": [["Ca", "2a", 0, 0, 0], ["Ca", "4i", 0.3867, 0, 0.3053], ["Ir", "4i", 0.3094, 0, 0.6384], ["Ge", "4i", 0.1035, 0, 0.4066], ["Ge", "4i", 0.2783, 0, 0.9201]], "relaxed_in": "r²SCAN", "starting_structure": "a calculated one from the Alexandria database"}, "values": {"filled_shells": {"Ir 5d": {"electrons_per_atom": 8.2, "centre_eV": -3.05, "lower_mark_eV": -5.2, "upper_mark_eV": -1.2}, "Ge 4s": {"electrons_per_atom": 1.6, "centre_eV": -8.86, "lower_mark_eV": -10.6, "upper_mark_eV": -3.5}, "Ge 4p": {"electrons_per_atom": 3.2, "centre_eV": -3.14, "lower_mark_eV": -6.0, "upper_mark_eV": -0.8}}, "states_at_the_fermi_level_per_eV_per_atom": 0.44, "mean_states_per_eV_per_atom_in_ranges_from_the_fermi_level": {"−1.5 to 0 eV": 0.49, "−0.3 to 0 eV": 0.42, "0 to 0.3 eV": 0.37, "0 to 1.5 eV": 0.42}, "shares_at_the_fermi_level_percent": {"Ge 4p": 36, "Ca 3d": 27, "Ir 5d": 26, "Ge 4s": 3, "the rest": 7}, "states_at_the_fermi_level_per_eV_per_atom_of_its_element": {"Ca 3d": 0.36, "Ir 5d": 0.52, "Ge 4s": 0.035, "Ge 4p": 0.36}}, "ground_state": {"method": "r²SCAN", "program": "our DFT code", "energy_above_hull_meV_per_atom": 30, "magnetic_order": "none"}, "notes_on_the_results": {"notes": ["Within 1.5 eV of the Fermi level the density of states, per eV and atom and averaged over about 0.1 eV, is highest (0.79) at −1.30 eV. Within 1.5 eV of the Fermi level it is lowest (0.31) at +0.25 eV."]}, "run_times": {"this_property": ["Our DFT code, r²SCAN single point with density of states, 2 runs (9 atoms, 405 k-points, 2,601-point k-mesh for the density of states): 41 to 42 s each on 16 vCPUs (AMD EPYC).", "Of these, the runs added for the analysis of the shells (methods run: r²SCAN) used 11 vCPU-minutes.", "Of these, the runs added for the analysis of the Fermi level (methods run: r²SCAN) used 11 vCPU-minutes.", "A calculation may also rest on runs that weren't added for it."]}}